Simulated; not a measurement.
{"formula": "C8H16CdCl4N6O2", "space_group": "P-1", "property": "Bader charges", "method": {"name": "r²SCAN+rVV10, with Bader's analysis of the density", "program": "our DFT code", "known_error": "In our tests on over 100 crystals, our DFT code's and VASP's mean charges of an element differed by 0.01 e in the median, and by about 0.3 e at most, in perchlorates, where our DFT code's match a calculation with all the electrons."}, "notes": ["Sites are numbered by element in the order of the structure's list, and are given only where an element's atoms differ by 0.05 e or more.", "A Bader charge is not an oxidation state: in a salt it's usually smaller, and in an alloy it also counts how the atoms share the space.", "Our own script averages the atoms' charges, and gives any maximum of the density on a bond between two like atoms of a non-metal or metalloid to those atoms.", "The remaining notes are on the crystal's structure and ground state.", "In a crystal of molecules, the gap in r²SCAN+rVV10 was typically 35 to 45% narrower than by G₀W₀ in our tests."], "structure": {"cell": {"a": 7.528, "b": 7.611, "c": 14.699, "alpha": 78.62, "beta": 85.86, "gamma": 81.6}, "sites": [["Cd", "2i", 0.0599, 0.2294, 0.2872], ["C", "2i", 0.1598, 0.7061, 0.5027], ["C", "2i", 0.1858, 0.6652, 0.4065], ["C", "2i", 0.222, 0.7264, 0.0003], ["C", "2i", 0.3279, 0.0074, 0.9102], ["C", "2i", 0.3579, 0.5131, 0.9211], ["C", "2i", 0.397, 0.6961, 0.8696], ["C", "2i", 0.451, 0.7154, 0.4552], ["C", "2i", 0.4554, 0.6632, 0.2935], ["O", "2i", 0.0201, 0.7154, 0.5495], ["O", "2i", 0.418, 0.3657, 0.9052], ["N", "2i", 0.131, 0.791, 0.0689], ["N", "2i", 0.2411, 0.5471, 0.9948], ["N", "2i", 0.3082, 0.8171, 0.9287], ["N", "2i", 0.3264, 0.7309, 0.5273], ["N", "2i", 0.3789, 0.2661, 0.5399], ["N", "2i", 0.3763, 0.6703, 0.3858], ["H", "2i", 0.0729, 0.7063, 0.1217], ["H", "2i", 0.1029, 0.7678, 0.3584], ["H", "2i", 0.133, 0.9207, 0.0771], ["H", "2i", 0.1472, 0.533, 0.4045], ["H", "2i", 0.1938, 0.4458, 0.0433], ["H", "2i", 0.2678, 0.0736, 0.8446], ["H", "2i", 0.2638, 0.0727, 0.9657], ["H", "2i", 0.3021, 0.2375, 0.5992], ["H", "2i", 0.3413, 0.7282, 0.8005], ["H", "2i", 0.3462, 0.7842, 0.5838], ["H", "2i", 0.344, 0.219, 0.4838], ["H", "2i", 0.3986, 0.3644, 0.7056], ["H", "2i", 0.4062, 0.5542, 0.2687], ["H", "2i", 0.416, 0.7912, 0.2464], ["H", "2i", 0.4706, 0.0212, 0.9055], ["H", "2i", 0.4587, 0.2952, 0.1388], ["Cl", "2i", 0.063, 0.4476, 0.758], ["Cl", "2i", 0.1504, 0.181, 0.1208], ["Cl", "2i", 0.1644, 0.9842, 0.6775], ["Cl", "2i", 0.3634, 0.137, 0.3498]], "relaxed_in": "r²SCAN+rVV10", "starting_structure": "a measured one from the Crystallography Open Database"}, "values": {"mean_charges_e": {"Cd": 1.19, "C": 0.99, "O": -1.23, "N": -1.31, "H": 0.25, "Cl": -0.7}, "charges_of_unlike_sites_e": {"C1": 1.53, "C2": 0.31, "C3": 1.81, "C4": 0.33, "C5": 1.54, "C6": 0.31, "C7": 1.77, "C8": 0.32, "H1": 0.5, "H2": 0.14, "H3": 0.5, "H4": 0.13, "H5": 0.51, "H6": 0.08, "H7": 0.08, "H8": 0.49, "H9": 0.12, "H10": 0.52, "H11": 0.51, "H12": 0.09, "H13": 0.07, "H14": 0.08, "H15": 0.07, "H16": 0.11}, "mean_basin_volumes_Å3": {"Cd": 17.7, "C": 6.9, "O": 17.8, "N": 14.1, "H": 4.9, "Cl": 33.3}}, "ground_state": {"method": "r²SCAN+rVV10", "program": "our DFT code", "energy_above_hull_meV_per_atom": 142, "magnetic_order": "none"}, "run_times": {"this_property": ["Our DFT code, r²SCAN+rVV10 single point with Bader charges (74 atoms, 50 k-points): 55 s on 16 vCPUs (Intel Xeon)."]}}